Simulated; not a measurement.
{"material": "amorphous SiO₂/largely crystalline HfO₂ with an oxide layer of 50% Ce and 50% In", "family": "dipole layers between amorphous silica and largely crystalline hafnia", "design": {"dopant": "Ce", "codopant": "In", "share": 50}, "added_cations_1e14_per_cm2": {"Ce": 3.63, "In": 3.63}, "method": "Learned potentials made this structure. NEP89 quenched the two films, and PET-MAD relaxed them, and then, with every mass set to 25 u, melted the middle of the stack at 5000 K, held it at 3200 K for 4.5 ps, cooled it to 1400 K in 9 ps and then to 100 K, and relaxed it. r²SCAN at 500 eV (PAW, Γ point, dipole correction) then relaxed it for up to 12 steps, towards 0.12 eV/Å. Atoms tagged 0 stayed where the potentials put them, and those tagged 2 moved as one body. The undoped stacks' and crystalline oxides' values were calculated beforehand in the DFT code, with the same PAW files. A threshold shift is the vacuum step of a blank, which is the same stack with a layer of HfO₂, less this stack's.", "check_against_measurements": "This method missed its check: for six elements, differences between mean shifts were 0.32 V off, where 0.25 was allowed and predicting no change gives 0.44. That supports a large change's direction, and not its size. The other quantities are unchecked. No measured shift was compared for Ce. No measured shift was compared for In.", "limits": "There is no silicon channel, gate metal or fixed charge, and the layer was put at the interface by hand. The potentials have no explicit long-range electrostatics. PET-MAD's energies favour large dipoles more than r²SCAN's do, so it probably exaggerates differences between layers. The slab's free faces can set its gap. The melt's height is fixed by an assumed volume for each oxide, which the added thickness mostly repeats.", "note": "This is one small glass. Its step scatters from glass to glass by 0.6 to 1.2 V, depending on the layer, so only the mean of many is a prediction. A state's shares are as the DFT code divides it among the atoms, and another division would give other shares.", "zero_of_the_shifts": "The blank only adds HfO₂ to HfO₂, which should shift nothing, yet its vacuum step lies 0.26 ± 0.05 V from that of the stack with no layer, for an unknown cause. So the zero of these shifts is unsure by about that much, and those from the blank were mostly more negative than the measured ones.", "threshold_shift_of_all_cells_V": {"mean": -0.339, "standard_error": 0.061, "cells": 121, "mean_from_the_stack_with_no_layer": -0.083}, "r2SCAN": {"vacuum_step_hafnia_less_silica_eV": -2.389, "slab_gap_eV": 1.487, "highest_filled_state_shares": {"O": 0.94, "Si": 0.01, "Hf": 0.02, "Ce": 0.02, "In": 0.01}, "lowest_empty_state_shares": {"O": 0.04, "Si": 0.0, "Hf": 0.0, "Ce": 0.95, "In": 0.0}, "threshold_shift_V": 0.493, "largest_force_left_eV_per_angstrom": 0.119, "dopants": {"Ce": {"effective_coordination_number": 5.25, "oxygen_bond_angstrom": 2.252, "share_of_its_oxygens_on_Si": 0.37, "share_of_its_oxygens_on_Hf": 0.47}, "In": {"effective_coordination_number": 4.95, "oxygen_bond_angstrom": 2.134, "share_of_its_oxygens_on_Si": 0.5, "share_of_its_oxygens_on_Hf": 0.55}}, "Si_O_Si_bridges": 39, "oxygens_on_one_Si": 18, "O_O_bonds": 0}, "structure_from_the_learned_potentials": {"cell_angstrom": [10.5, 10.5, 29.0], "elements": "O O O O Si Si O Si Si Si Si O O Si O O O O Si O O O Si O O O Si Si O Si Si Si Si O O O O Si O O O Si O Si O O O O Si O O O O O O Si Si O Si O O O O O Si O O O O Si O O Hf O O O O O O O O O O O O O O Hf O Hf O Hf O O Hf O O O O O Hf Hf O Hf O O O O O Hf O Hf Hf Hf O Hf O Hf O Hf O O O O O O Hf Hf Hf O Hf O O O Hf Hf Hf O O O O Hf Hf O Ce Ce O O O In O Ce O O In O O O O O Ce O In O O In", "tags": "1110011010111111010010010010010001010111011110111000001101001110101001011121111211222112221122121211212122222221122212121212111222121121211211121111111111111111111111", "positions_angstrom": [[1.225, 4.637, 11.176], [8.581, 7.873, 18.235], [0.83, 6.889, 9.898], [1.158, 9.436, 7.138], [10.282, 9.322, 7.944], [8.06, 6.484, 11.593], [6.476, 9.386, 12.371], [3.871, 9.848, 6.452], [8.173, 1.954, 13.822], [7.702, 5.45, 6.403], [3.86, 0.197, 9.346], [4.478, 6.633, 10.845], [4.501, 6.333, 13.627], [0.024, 8.122, 10.627], [7.666, 9.961, 16.547], [8.672, 2.393, 12.335], [6.388, 6.367, 6.204], [3.483, 2.766, 11.91], [8.786, 3.986, 8.796], [4.925, 8.612, 6.282], [10.245, 4.568, 9.086], [4.45, 1.598, 8.773], [5.206, 7.167, 6.965], [1.742, 0.878, 12.897], [5.641, 7.363, 8.53], [8.546, 9.056, 5.364], [3.867, 6.972, 12.277], [4.771, 2.083, 7.26], [7.656, 3.997, 5.669], [1.065, 5.286, 9.682], [1.164, 9.407, 5.526], [3.706, 4.853, 7.86], [9.131, 0.048, 5.767], [4.924, 4.912, 8.972], [3.899, 6.18, 6.925], [7.954, 3.37, 10.027], [9.299, 10.493, 7.397], [7.98, 3.67, 11.613], [0.506, 4.888, 15.666], [3.951, 8.589, 12.465], [9.624, 7.906, 7.483], [2.913, 1.273, 11.875], [2.322, 6.635, 12.254], [7.242, 2.297, 18.912], [2.867, 5.765, 16.099], [0.422, 7.996, 5.118], [2.675, 0.606, 10.39], [6.939, 6.166, 10.462], [5.539, 6.243, 9.702], [3.931, 3.467, 7.028], [6.352, 2.299, 7.128], [4.395, 0.877, 6.217], [0.125, 0.099, 5.06], [2.744, 9.601, 5.267], [9.031, 7.61, 11.006], [2.062, 4.54, 15.327], [9.46, 7.758, 5.848], [7.417, 6.849, 13.045], [7.792, 2.586, 6.474], [8.871, 6.288, 5.628], [8.812, 5.048, 11.763], [6.55, 3.937, 12.353], [0.625, 8.826, 11.942], [8.246, 1.367, 5.485], [5.004, 9.672, 11.851], [8.867, 2.793, 7.686], [2.163, 4.465, 13.721], [2.251, 5.004, 8.559], [7.91, 5.144, 8.009], [1.37, 5.388, 12.621], [3.472, 9.816, 8.04], [10.439, 9.324, 9.528], [9.301, 0.752, 16.487], [2.547, 3.167, 16.043], [1.572, 9.483, 23.937], [6.378, 0.845, 19.241], [0.348, 10.007, 16.265], [5.92, 7.771, 15.301], [8.468, 5.943, 15.82], [6.815, 5.985, 23.94], [0.11, 2.25, 16.795], [8.66, 4.537, 18.227], [1.887, 7.733, 22.12], [9.63, 9.488, 23.887], [9.626, 5.992, 23.894], [9.18, 0.789, 14.408], [0.712, 9.047, 19.626], [5.667, 0.736, 23.508], [4.417, 4.243, 21.927], [8.259, 5.989, 22.418], [3.609, 9.583, 20.209], [4.402, 7.709, 19.782], [4.417, 0.736, 21.922], [7.143, 4.238, 22.124], [7.513, 9.614, 18.527], [7.142, 0.737, 22.124], [5.918, 8.453, 18.721], [4.373, 5.995, 23.885], [8.504, 5.982, 20.305], [0.504, 2.442, 19.826], [5.671, 4.237, 23.511], [4.289, 0.864, 19.564], [7.141, 7.737, 22.126], [1.807, 2.523, 17.946], [1.89, 0.736, 22.12], [9.669, 0.737, 21.934], [9.629, 2.487, 23.888], [6.816, 9.487, 23.94], [1.888, 4.239, 22.114], [3.005, 9.485, 22.404], [4.374, 9.488, 23.877], [0.051, 0.469, 19.948], [1.704, 9.169, 17.512], [0.424, 0.735, 23.515], [9.668, 4.239, 21.935], [5.667, 7.736, 23.512], [3.086, 7.663, 18.312], [0.425, 4.236, 23.515], [9.33, 8.452, 14.443], [0.422, 7.734, 23.518], [0.543, 6.071, 19.845], [1.571, 5.982, 23.938], [8.536, 9.386, 20.362], [1.572, 2.489, 23.931], [5.98, 3.347, 18.93], [0.784, 4.284, 18.211], [4.508, 4.369, 19.883], [3.008, 5.987, 22.406], [8.257, 9.487, 22.416], [4.374, 2.488, 23.876], [9.91, 4.269, 19.776], [6.816, 2.487, 23.935], [3.435, 2.502, 20.303], [3.914, 1.697, 17.786], [8.259, 2.487, 22.414], [9.774, 7.65, 19.856], [3.006, 2.488, 22.402], [5.886, 5.178, 16.73], [8.276, 2.618, 20.157], [9.67, 7.734, 21.934], [3.161, 9.301, 16.242], [1.941, 5.961, 18.302], [10.331, 6.836, 15.17], [4.416, 7.735, 21.924], [6.549, 5.404, 14.503], [7.263, 9.081, 14.353], [7.841, 2.163, 17.415], [0.079, 6.013, 13.356], [8.198, 3.299, 14.754], [5.176, 2.513, 13.052], [5.187, 3.635, 14.781], [0.744, 9.734, 13.827], [3.171, 5.97, 20.269], [4.338, 0.535, 12.478], [9.311, 3.911, 16.375], [1.742, 0.552, 18.594], [0.716, 7.287, 17.246], [9.294, 0.315, 18.491], [6.716, 1.25, 13.835], [3.322, 4.295, 18.283], [7.199, 6.15, 18.082], [5.65, 6.016, 19.696], [4.649, 3.399, 16.735], [1.526, 7.93, 14.652], [4.933, 9.844, 10.234], [3.716, 7.573, 15.282]]}, "structure_after_r2SCAN": {"cell_angstrom": [10.5, 10.5, 29.0], "elements": "O O O O Si Si O Si Si Si Si O O Si O O O O Si O O O Si O O O Si Si O Si Si Si Si O O O O Si O O O Si O Si O O O O Si O O O O O O Si Si O Si O O O O O Si O O O O Si O O Hf O O O O O O O O O O O O O O Hf O Hf O Hf O O Hf O O O O O Hf Hf O Hf O O O O O Hf O Hf Hf Hf O Hf O Hf O Hf O O O O O O Hf Hf Hf O Hf O O O Hf Hf Hf O O O O Hf Hf O Ce Ce O O O In O Ce O O In O O O O O Ce O In O O In", "tags": "1110011010111111010010010010010001010111011110111000001101001110101001011121111211222112221122121211212122222221122212121212111222121121211211121111111111111111111111", "positions_angstrom": [[1.289, 4.609, 11.168], [8.845, 7.802, 18.19], [0.866, 6.868, 9.891], [1.158, 9.436, 7.138], [10.282, 9.322, 7.944], [8.135, 6.481, 11.549], [6.516, 9.359, 12.385], [3.871, 9.848, 6.452], [8.343, 1.932, 13.784], [7.702, 5.45, 6.403], [3.882, 0.19, 9.341], [4.599, 6.664, 10.868], [4.661, 6.332, 13.607], [0.088, 8.116, 10.598], [7.904, 9.904, 16.513], [8.81, 2.385, 12.289], [6.388, 6.367, 6.204], [3.635, 2.775, 11.865], [8.786, 3.986, 8.796], [4.925, 8.612, 6.282], [10.244, 4.556, 9.113], [4.45, 1.598, 8.773], [5.206, 7.167, 6.965], [1.842, 0.945, 12.912], [5.641, 7.363, 8.53], [8.546, 9.056, 5.364], [3.966, 6.97, 12.287], [4.771, 2.083, 7.26], [7.656, 3.997, 5.669], [1.079, 5.266, 9.681], [1.164, 9.407, 5.526], [3.706, 4.853, 7.86], [9.131, 0.048, 5.767], [4.924, 4.917, 8.983], [3.899, 6.18, 6.925], [7.959, 3.367, 10.026], [9.299, 10.493, 7.397], [8.094, 3.668, 11.599], [0.731, 4.875, 15.687], [3.997, 8.593, 12.491], [9.624, 7.906, 7.483], [3.005, 1.306, 11.864], [2.435, 6.588, 12.25], [7.546, 2.236, 18.867], [3.106, 5.699, 16.066], [0.422, 7.996, 5.118], [2.722, 0.604, 10.411], [7.017, 6.153, 10.423], [5.591, 6.234, 9.686], [3.931, 3.467, 7.028], [6.352, 2.299, 7.128], [4.395, 0.877, 6.217], [0.125, 0.099, 5.06], [2.744, 9.601, 5.267], [9.095, 7.632, 11.004], [2.271, 4.495, 15.295], [9.46, 7.758, 5.848], [7.526, 6.858, 13.015], [7.792, 2.586, 6.474], [8.871, 6.288, 5.628], [8.91, 5.056, 11.737], [6.687, 3.933, 12.372], [0.754, 8.782, 11.901], [8.246, 1.367, 5.485], [5.053, 9.663, 11.848], [8.867, 2.793, 7.686], [2.309, 4.417, 13.688], [2.251, 5.004, 8.559], [7.91, 5.144, 8.009], [1.487, 5.343, 12.611], [3.472, 9.816, 8.04], [10.469, 9.328, 9.525], [9.56, 0.679, 16.432], [2.767, 3.113, 15.989], [1.922, 9.412, 23.886], [6.68, 0.795, 19.194], [0.601, 9.943, 16.215], [6.134, 7.706, 15.314], [8.655, 5.916, 15.799], [7.165, 5.914, 23.889], [0.358, 2.185, 16.738], [8.983, 4.482, 18.181], [2.237, 7.661, 22.069], [9.98, 9.417, 23.836], [9.977, 5.921, 23.844], [9.367, 0.78, 14.363], [1.012, 8.977, 19.57], [6.018, 0.664, 23.457], [4.767, 4.171, 21.876], [8.609, 5.917, 22.367], [3.898, 9.515, 20.175], [4.68, 7.653, 19.725], [4.767, 0.664, 21.871], [7.493, 4.166, 22.073], [7.802, 9.544, 18.488], [7.492, 0.665, 22.073], [6.188, 8.43, 18.699], [4.723, 5.924, 23.834], [8.816, 5.918, 20.26], [0.81, 2.357, 19.761], [6.021, 4.165, 23.461], [4.588, 0.788, 19.504], [7.491, 7.666, 22.075], [2.068, 2.446, 17.879], [2.24, 0.664, 22.069], [10.019, 0.665, 21.883], [9.979, 2.415, 23.838], [7.166, 9.416, 23.889], [2.238, 4.168, 22.063], [3.355, 9.413, 22.353], [4.724, 9.416, 23.826], [0.336, 0.393, 19.887], [1.97, 9.113, 17.456], [0.775, 0.663, 23.464], [10.018, 4.168, 21.884], [6.017, 7.665, 23.461], [3.372, 7.6, 18.248], [0.775, 4.164, 23.464], [9.525, 8.435, 14.43], [0.772, 7.662, 23.467], [0.853, 5.998, 19.809], [1.921, 5.91, 23.887], [8.862, 9.32, 20.31], [1.922, 2.417, 23.88], [6.316, 3.314, 18.918], [1.096, 4.21, 18.178], [4.805, 4.3, 19.825], [3.358, 5.915, 22.356], [8.607, 9.416, 22.365], [4.724, 2.416, 23.825], [10.228, 4.196, 19.722], [7.166, 2.415, 23.885], [3.767, 2.427, 20.256], [4.213, 1.635, 17.734], [8.609, 2.415, 22.363], [10.082, 7.572, 19.792], [3.356, 2.417, 22.351], [6.153, 5.082, 16.688], [8.599, 2.532, 20.1], [10.02, 7.662, 21.883], [3.447, 9.283, 16.214], [2.228, 5.893, 18.255], [10.528, 6.817, 15.172], [4.767, 7.664, 21.873], [6.728, 5.366, 14.468], [7.429, 9.045, 14.326], [8.122, 2.111, 17.36], [0.209, 5.962, 13.379], [8.378, 3.289, 14.698], [5.324, 2.472, 13.012], [5.347, 3.618, 14.717], [0.942, 9.697, 13.764], [3.479, 5.899, 20.218], [4.414, 0.532, 12.49], [9.537, 3.835, 16.309], [2.041, 0.474, 18.532], [0.964, 7.232, 17.251], [9.573, 0.253, 18.433], [6.886, 1.229, 13.805], [3.624, 4.223, 18.226], [7.483, 6.06, 18.027], [5.931, 5.967, 19.603], [4.896, 3.322, 16.673], [1.724, 7.885, 14.662], [4.96, 9.839, 10.236], [3.921, 7.532, 15.269]]}, "run_times": ["melt and quench of 2 cells with the learned potential PET-MAD, 64 runs (166 atoms): 2,064 to 6,425 s each on 4 vCPUs (AMD EPYC, Intel Xeon).", "r²SCAN relaxation, 127 runs (166 atoms): 439 to 4,465 s each on 16 vCPUs (AMD EPYC, Intel Xeon).", "HSE06 single point, 4 runs (166 atoms): 802 to 1,595 s each on 16 vCPUs (AMD EPYC, Intel Xeon).", "r²SCAN relaxation, with no result as it passed its time limit: 21,604 s on 16 vCPUs (AMD EPYC)."]}